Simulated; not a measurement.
{"formula": "As2S3", "space_group": "P2_1/c", "property": "the gap in a hybrid made for molecules, with unscreened exchange at long range", "method": {"name": "a long-range corrected hybrid, starting from the crystal as relaxed in r²SCAN+rVV10", "program": "dft", "settings": {"hybrid": "CAM-B3LYP"}, "run_in": "CAM-B3LYP", "as_run": ["The DFT code calculated the crystal as relaxed in r²SCAN+rVV10, with no atom moved, in CAM-B3LYP, which has 19% exact exchange at short range and 65% at long range, with parameters fitted to molecules."], "in_general": "CAM-B3LYP (Yanai et al., 2004) and LC-ωPBE (Vydrov and Scuseria, 2006) lack a crystal's screening. Spin–orbit coupling and zero-point motion are left out. Allowing for those, in our tests CAM-B3LYP's gaps were 1 to 3 eV too wide in semiconductors and main-group oxides, and LC-ωPBE's 4 to 5, reaching 5 and 7 with partly filled d shells. CAM-B3LYP was within about 1 eV in alkali halides and alkaline-earth fluorides. The DFT code gives the levels and the moments. Our own scripts find the band edges, taking levels between the k-mesh's points from a like hybrid of shorter range."}, "notes": ["The DFT code calculated the crystal as relaxed in r²SCAN+rVV10, with no atom moved, in CAM-B3LYP, which has 19% exact exchange at short range and 65% at long range, with parameters fitted to molecules."], "values": {"band_gap_by_CAM-B3LYP_in_eV": 5.51}, "structure": {"cell": {"a": 4.28, "b": 9.634, "c": 12.196, "beta": 110.06}, "sites": [["As", "4e", 0.0988, 0.3074, 0.2342], ["As", "4e", 0.3759, 0.179, 0.0129], ["S", "4e", 0.0572, 0.706, 0.1224], ["S", "4e", 0.1669, 0.1027, 0.1516], ["S", "4e", 0.3868, 0.6222, 0.9006]], "relaxed_in": "r²SCAN+rVV10", "starting_structure": "a measured one from the Crystallography Open Database"}, "notes_on_the_results": {"notes": ["Band gap (CAM-B3LYP): 5.51 eV, indirect, from the zone-boundary point k = (0.5, 0, 0) to a point near k = (0.07, 0.29, −0.31). The least direct gap is 5.73 eV, at Γ. r²SCAN+rVV10's own gap is 2.08 eV, and its least direct gap is 2.35 eV. Here k is in the reciprocal axes of the conventional cell."]}, "run_times": {"this_calculation": ["CAM-B3LYP single point (20 atoms, 24 k-points): 7.2 min on 16 vCPUs (Intel Xeon).", "The DFT code, double-range-separated hybrid single point with band energies (20 atoms, 24 k-points, bands at 5 k-points): 5.4 min on 16 vCPUs (Intel Xeon).", "Together these used 3.4 vCPU-hours."]}}